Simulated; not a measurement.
{"formula": "RbBi2", "space_group": "Fd-3m", "property": "relaxed structure and ground state", "method": {"name": "r²SCAN0", "program": "dft", "in_general": "The crystal is relaxed with density functional theory in a plane-wave PAW code, using r²SCAN0, a hybrid of r²SCAN with a quarter of exact exchange, with spin. DFT starts from a learned potential's guess (PET-MAD or PET-OMat) where that lies near the starting structure, and from the starting structure too where the guess goes far. A few collinear magnetic orders are tried wherever a moment survives, and the relaxation keeps the starting symmetry unless such an order lowers it. All this is at 0 K, for perfectly ordered crystals, without zero-point energy, spin–orbit coupling, a Hubbard U or long-range dispersion forces. Here r²SCAN relaxes each crystal first and searches its magnetic orders. r²SCAN0 then relaxes it again on a coarser k-mesh, and its energy is corrected to the usual mesh by the change that r²SCAN shows between the two. In HSE06, where we tested it, that leaves an error of about 2 meV per atom in an insulator, and up to 20 in a metal. Where both functionals give a crystal no moments and a gap of over 0.15 eV, and r²SCAN shows that the coarser mesh displaces its structure, that is corrected in the same way."}, "notes": ["r²SCAN0 began from r²SCAN's result, and ran on a coarser k-mesh. Its energy is corrected to the usual mesh by the change that r²SCAN shows between the two, which in a metal leaves it uncertain by 5 to 20 meV per atom."], "values": {"volume_Å3_per_atom": 36.9, "density_g_per_cm3": 7.55, "formation_energy_eV_per_atom": -0.322, "band_gap_eV": 0.0, "magnetic_order": "none"}, "structure": {"origin_choice": 2, "cell": {"a": 9.603}, "sites": [["Rb", "8a", 0.125, 0.125, 0.125], ["Bi", "16d", 0.5, 0.5, 0.5]], "relaxed_in": "r²SCAN0", "starting_structure": "a calculated one from the Materials Project", "before_relaxation": {"space_group": "Fd-3m", "origin_choice": 2, "cell": {"a": 9.603}, "sites": [["Rb", "8a", 0.125, 0.125, 0.125], ["Bi", "16d", 0.5, 0.5, 0.5]]}}, "notes_on_the_results": {"notes": ["Relaxed RbBi₂: space group Fd-3m, 6 atoms in the primitive cell, 36.90 Å³ per atom, 7.55 g/cm³", "Neighbours: Rb has 12 Bi at 3.98 Å and 4 Rb at 4.16 Å. Bi has 6 Bi at 3.40 Å and 6 Rb at 3.98 Å.", "Formation energy: −0.322 eV per atom, from bcc Rb (space group Im-3m) and rhombohedral Bi (space group R-3m).", "Magnetism: no moments.", "r²SCAN had relaxed the crystal to 37.19 Å³ per atom.", "Band gap (r²SCAN0): none, so it is a metal."]}, "run_times": {"this_calculation": ["r²SCAN single point, 5 runs (6 atoms): from 4 s (4×4×4 k-mesh) to 12 s (6×6×6 k-mesh, spin-polarised, light settings) on 4 vCPUs, summing to 37 s.", "r²SCAN relaxation, 3 runs (6 atoms, 4 steps): from 6 s (432 k-points) to 11 s (6×6×6 k-mesh, spin-polarised) on 4 vCPUs (AMD EPYC), summing to 26 s.", "r²SCAN0 relaxation (6 atoms, 4×4×4 k-mesh, 3 steps): 57 s on 16 vCPUs (Intel Xeon).", "Together these used 19 vCPU-minutes."]}}